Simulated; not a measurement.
{"formula": "MnAlSi", "space_group": "Pnma", "property": "phonon spectrum", "method": {"name": "harmonic phonons by finite displacements in r²SCAN", "program": "The DFT code for the forces and phonopy 4.13 for the interpolation, with our own scripts for the force constants and sums", "known_error": "In our tests of r²SCAN on insulators without moments, the highest optical frequency at Γ, without any longitudinal shift, was typically 1.3% from the measured one (91 crystals) and the entropy at 298 K 1.2% (62), with nine in ten within about 6 and 4%, but one soft polar mode was 30% too low."}, "notes": ["The force constants are from frozen waves at 9 distinct wavevectors, on a superlattice that is at least 12 Å across.", "The LO–TO splitting is from Born charges and ε∞ found by perturbation theory with r²SCAN.", "The sums over the modes are given whether or not the crystal survives to each temperature, and leave out anharmonicity and thermal expansion.", "An instability between the calculated wavevectors could be missed, as could a weak one to a uniform strain.", "The Debye temperature is that of a Debye spectrum with the same mean frequency, and can lie far from the usual one, which rests on the sound waves.", "The dispersion's lines are in the reciprocal axes of the conventional cell, and run from Γ up to the wave that doubles the primitive cell. A point with * is interpolated, which is least sure for the lowest branches, and can make a real mode imaginary. At ζ = 0 the longitudinal modes have their shift for that direction.", "Wavevectors q are in the reciprocal axes of the conventional cell.", "The remaining notes are on the crystal's structure and ground state.", "In an intermetallic compound, boride, carbide or silicide of a transition metal, the gap in r²SCAN can be too wide as well as too narrow."], "values": {"has_imaginary_modes": false, "highest_frequency_cm-1": 532, "optical_frequencies_at_gamma_cm-1": [175, 179, 218, 228, 229, 230, 238, 253, 255, 263, 275, 279, 283, 293, 298, 315, 321, 325, 328, 331, 335, 347, 358, 366, 378, 384, 407, 425, 435, 460, 519, 520, 520], "frequencies_at_zone_boundary_cm-1": {"q = (0, 0, 1/2)": [130, 130, 131, 131, 159, 159, 219, 219, 241, 241, 248, 248, 280, 280, 286, 286, 293, 293, 308, 308, 309, 309, 344, 344, 367, 367, 382, 382, 428, 428, 466, 466, 478, 478, 503, 503], "q = (1/2, 0, 1/2)": [132, 132, 144, 144, 182, 182, 190, 190, 260, 260, 266, 266, 283, 283, 290, 290, 292, 292, 297, 297, 325, 325, 337, 337, 341, 341, 374, 374, 444, 444, 473, 473, 482, 482, 500, 500], "q = (1/2, 0, 0)": [153, 153, 155, 155, 166, 166, 210, 210, 231, 231, 258, 258, 258, 258, 268, 268, 295, 295, 301, 301, 337, 337, 359, 359, 373, 373, 388, 388, 415, 415, 429, 429, 492, 492, 532, 532], "q = (0, 1/2, 0)": [184, 184, 199, 199, 211, 211, 218, 218, 269, 269, 275, 275, 278, 278, 283, 283, 325, 325, 340, 340, 343, 343, 351, 351, 352, 352, 387, 387, 401, 401, 439, 439, 456, 456, 520, 520], "q = (1/2, 1/2, 0)": [189, 189, 189, 189, 239, 239, 239, 239, 255, 255, 255, 255, 296, 296, 296, 296, 330, 330, 330, 330, 336, 336, 336, 336, 376, 376, 376, 376, 415, 415, 415, 415, 490, 490, 490, 490], "q = (0, 1/2, 1/2)": [201, 201, 204, 204, 218, 218, 229, 229, 245, 245, 269, 269, 279, 279, 299, 299, 301, 301, 332, 332, 339, 339, 341, 341, 356, 356, 412, 412, 413, 413, 440, 440, 478, 478, 486, 486], "q = (1/2, 1/2, 1/2)": [207, 207, 207, 207, 226, 226, 226, 226, 257, 257, 257, 257, 301, 301, 301, 301, 318, 318, 318, 318, 331, 331, 331, 331, 383, 383, 383, 383, 435, 435, 435, 435, 474, 474, 474, 474]}, "dispersion_cm-1": {"(ζ, 0, 0)": {"ζ = 0": [0, 0, 0, 175, 179, 218, 228, 229, 230, 238, 253, 263, 275, 277, 279, 283, 293, 298, 315, 321, 325, 331, 335, 347, 358, 366, 378, 384, 407, 425, 435, 460, 480, 519, 520, 520], "ζ = 1/4*": [79, 87, 110, 149, 189, 211, 217, 226, 229, 238, 250, 260, 264, 266, 278, 294, 295, 298, 300, 301, 327, 327, 343, 361, 375, 376, 381, 383, 403, 416, 430, 462, 474, 507, 525, 530], "ζ = 1/2": [153, 153, 155, 155, 166, 166, 210, 210, 231, 231, 258, 258, 258, 258, 268, 268, 295, 295, 301, 301, 337, 337, 359, 359, 373, 373, 388, 388, 415, 415, 429, 429, 492, 492, 532, 532]}, "(0, ζ, 0)": {"ζ = 0": [0, 0, 0, 175, 179, 218, 228, 229, 230, 238, 253, 255, 263, 275, 279, 293, 293, 298, 315, 325, 328, 331, 335, 347, 358, 366, 378, 384, 407, 425, 435, 460, 477, 519, 520, 520], "ζ = 1/4*": [147, 163, 165, 185, 187, 209, 223, 229, 245, 247, 250, 267, 268, 280, 285, 290, 301, 312, 315, 337, 337, 341, 344, 345, 360, 367, 390, 404, 409, 416, 420, 423, 488, 491, 492, 529], "ζ = 1/2": [184, 184, 199, 199, 211, 211, 218, 218, 269, 269, 275, 275, 278, 278, 283, 283, 325, 325, 340, 340, 343, 343, 351, 351, 352, 352, 387, 387, 401, 401, 439, 439, 456, 456, 520, 520]}, "(0, 0, ζ)": {"ζ = 0": [0, 0, 0, 175, 179, 218, 228, 229, 230, 238, 253, 255, 263, 275, 279, 283, 298, 315, 321, 325, 328, 330, 335, 346, 347, 366, 378, 384, 407, 425, 432, 435, 460, 519, 520, 520], "ζ = 1/4*": [67, 68, 85, 183, 186, 193, 194, 210, 246, 251, 252, 254, 276, 277, 279, 287, 296, 303, 305, 313, 317, 322, 339, 349, 362, 363, 379, 384, 428, 428, 438, 442, 469, 508, 512, 514], "ζ = 1/2": [130, 130, 131, 131, 159, 159, 219, 219, 241, 241, 248, 248, 280, 280, 286, 286, 293, 293, 308, 308, 309, 309, 344, 344, 367, 367, 382, 382, 428, 428, 466, 466, 478, 478, 503, 503]}}, "density_of_states": {"bin_width_cm-1": 40, "percent_of_modes": [0, 0, 1, 3, 8, 12, 12, 15, 16, 9, 9, 7, 6, 1]}, "mean_frequency_cm-1": 318, "mean_frequency_by_element_cm-1": {"Mn": 283, "Al": 349, "Si": 323}, "debye_temperature_of_the_mean_frequency_K": 610, "widest_gap_cm-1": 0, "zero_point_energy_meV_per_atom": 59.2, "vibrational_free_energy_meV_per_atom": {"50 K": 59, "100 K": 58, "200 K": 52, "298 K": 37, "600 K": -46, "1000 K": -214}, "vibrational_entropy_J_per_K_mol_atoms": {"50 K": 0.3, "100 K": 2.6, "200 K": 10.7, "298 K": 18.1, "600 K": 33.7, "1000 K": 46.0}, "isochoric_heat_capacity_J_per_K_mol_atoms": {"50 K": 1.1, "100 K": 6.8, "200 K": 16.4, "298 K": 20.4, "600 K": 23.7, "1000 K": 24.5}, "isochoric_specific_heat_at_298_K_J_per_g_K": 0.555, "mean_on_site_force_constant_N_per_m": {"Mn": 278, "Al": 212, "Si": 189}, "rms_displacement_along_one_axis_at_298_K_Å": {"Mn": 0.051, "Al": 0.063, "Si": 0.064}, "rms_displacement_along_one_axis_at_0_K_Å": {"Mn": 0.035, "Al": 0.045, "Si": 0.046}, "rms_displacement_by_axis_at_298_K_Å": {"Mn": {"a": 0.048, "b": 0.048, "c": 0.055}, "Al": {"a": 0.065, "b": 0.064, "c": 0.058}, "Si": {"a": 0.066, "b": 0.065, "c": 0.06}}}, "structure": {"cell": {"a": 6.014, "b": 3.022, "c": 7.819}, "sites": [["Mn", "4c", 0.1238, 0.25, 0.2446], ["Al", "4c", 0.1275, 0.25, 0.5877], ["Si", "4c", 0.1246, 0.25, 0.9047]], "relaxed_in": "r²SCAN", "starting_structure": "a calculated one from the Open Quantum Materials Database"}, "ground_state": {"method": "r²SCAN", "program": "dft", "energy_above_hull_meV_per_atom": 62, "magnetic_order": "none"}, "notes_on_the_results": {"notes": ["The optical frequencies at Γ are without the shift of the longitudinal modes, which takes none above the highest.", "The zone's boundary is listed only where a wave doubles the cell. The softest mode there has 47% of its kinetic energy on Mn, 28% on Si and 25% on Al, and moves the atoms mostly along a.", "The spectrum has no gap wider than 6 cm⁻¹.", "The remaining notes are on the crystal's structure and ground state.", "The crystal lies 62 meV per atom above another structure of this formula, one from our own calculations in space group P4/nmm."]}, "run_times": {"this_property": ["r²SCAN single point (12 atoms, 512 k-points): 20 s on 4 vCPUs (AMD EPYC).", "r²SCAN single point, 68 runs: from 21 s (12 atoms, 512 k-points) to 3.2 min (48 atoms, 128 k-points) on 16 vCPUs, summing to 81 min.", "r²SCAN DFPT permittivity and Born charges with their ground state (12 atoms, 168 k-points, further k-points of its own for the field's response): 18 s on 16 vCPUs (AMD EPYC).", "phonopy, phonon spectrum and thermal properties from given force constants (12 atoms): 5 s on 4 vCPUs (Intel Xeon).", "phonopy, phonon density of states from given force constants (12 atoms): 3 s on 4 vCPUs (Intel Xeon).", "phonopy, phonon dispersion from given force constants (12 atoms): 1 s on 4 vCPUs (Intel Xeon).", "Together these used 22 vCPU-hours."]}}